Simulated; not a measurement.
{"property": "binding energies and charge levels of a defect pair", "host": "4H-SiC", "formula": "SiC", "space_group": "P6_3mc", "defect": "Cl on a site of C next to an interstitial C", "symbol": "Cl_C–C_i", "method": "The defects' values and the gaps are calculated by DFT, and not measured. The main ones are the hybrid HSE06's, with r²SCAN's beside them where those were obtained. The program is the DFT code, a plane-wave PAW code, at 420 eV, with one mean-value k-point in each supercell. In every functional the cell is held at r²SCAN's lattice, and the host's sites and the distances between them are r²SCAN's. At each charge r²SCAN relaxed many starts in the small cell (sites, bonds made or broken, spins and random moves), and the best of those in the main cell. HSE06 then relaxed the best few at the charges that might be stable, with further starts where a carrier might settle on one atom. In the main cell the lowest states' energies add r²SCAN's change from that k-point to a 2×2×2 mesh. Charged cells have Kumagai and Oba's correction (Phys. Rev. B 89, 195205), by our own code, with the static permittivity. Band edges are the perfect crystal's in the same functional, a hybrid's from a coarse mesh plus r²SCAN's change to a fine one, and they aren't shifted to the measured gap. As a check of the size, r²SCAN's lowest structures were relaxed again in the large cell. There is no spin–orbit coupling, dispersion term or vibrational energy. Each run's spin is collinear and fixed. Open shells with no net spin were tried only on dangling bonds in a covalent crystal, or where some moments had turned over by themselves. Holes on separate anions were mostly tried only with parallel spins, so their net spin is undecided.", "known_error": "Against 60 measured levels of pairs, most of them in Si and none a deep one in an oxide, this method's HSE06 missed by 0.09 eV on average and by at most 0.42, so close levels or spins may be in the wrong order, and 14 of the 60 came out metastable or at or beyond a band's edge. Against 18 measured binding energies HSE06 missed by 0.21 eV on average and by at most 0.74, nearly always binding too strongly. Other functionals' values weren't checked against measurements. Levels in wide-gap oxides and nitrides are probably less sure, since they move with the share of exact exchange. The large cell moved about 95% of r²SCAN's levels and bindings by 0.09 eV or less, though it tends to move a layered host's further. Searching 61 defects again, with three times the random moves, found a lower state in HSE06 for 5 of them, by 0.2 to 0.5 eV, and at 7 of 183 stable charges.", "definitions": "The two parts are nearest neighbours of their kinds of site, and an interstitial lies beside its partner or on an atom beside it. A binding energy is the separate parts' energy less the pair's, so it's positive where they attract. At a fixed charge the parts share it in the cheapest way that their counted states allow, which may leave a hole (h⁺) or an electron (e⁻) to the crystal. At a given Fermi level each has its own stable charge, and electrons come and go at that level. A neutral defect is the lowest of its neutral state and its charged ones with their carriers given to the crystal, at the band's edge or self-trapped. Each charge has the lowest sites, shape and spin that were found for it, so a level may join states on unlike sites. Levels are thermodynamic. Stable charges, structures and unlabelled values are HSE06's. A level at or just beyond an edge is of a localised state, and may lie inside the real gap, above all where HSE06's is too narrow. Another functional's values are for the same charges, from its own valence band, and may lie outside its own gap. They're left out where no such state was obtained in it, or its lowest isn't counted. A state isn't counted if a carrier has over 30% of its weight spread on the far half of the atoms, so shallow, hydrogen-like levels are missing, and such a donor or acceptor shows as charged across the gap. Nor is one in which the host breaks down at an extreme charge, by joining its anions with more holes than the parts bring or by further atoms leaving their sites, though most that have a milder charge's shape do count, as do most pairs with v_O at +2. Such states weren't searched in full. A state's energy is its cell's less the perfect cell's, with its electrons exchanged at the valence band's top and no reservoir for its atoms. Its nearest atoms are in Å from its middle. An atom's moment is the spin in its share of the cell, which can be a neighbour's dangling bond's. A small v is a vacancy.", "notes_with_values_in_HSE06_unless_they_name_another_method": ["Some of these results are doubtful; see the notes after them."], "band_gap_eV": {"HSE06": 3.14, "r2SCAN": 2.6}, "binding_energies": {"at_fixed_charge": [{"reaction": "Cl_C(+1) + C_i(0) → Cl_C–C_i(+1)", "binding_eV": {"HSE06": 4.23, "r2SCAN": 3.89, "r2SCAN_in_the_large_cell": 3.81}}, {"reaction": "Cl_C(0) + C_i(0) → Cl_C–C_i(0)", "binding_eV": {"HSE06": 3.95, "r2SCAN": 3.66, "r2SCAN_in_the_large_cell": 3.56}}, {"reaction": "Cl_C(0) + C_i(-1) → Cl_C–C_i(-1)", "binding_eV": {"HSE06": 3.58, "r2SCAN": 3.35, "r2SCAN_in_the_large_cell": 3.38}}], "by_fermi_level_in_HSE06": [{"fermi_level": "the valence band's top", "reaction": "Cl_C(+3) + C_i(+2) + 4 e⁻ → Cl_C–C_i(+1)", "binding_eV": {"HSE06": -2.34}}, {"fermi_level": "mid-gap", "reaction": "Cl_C(+3) + C_i(0) + 2 e⁻ → Cl_C–C_i(+1)", "binding_eV": {"HSE06": 3.35}}, {"fermi_level": "the conduction band's bottom", "reaction": "Cl_C(-1) + C_i(-2) → Cl_C–C_i(-1) + 2 e⁻", "binding_eV": {"HSE06": 2.89}}], "between_neutral_defects_in_HSE06": {"binding_eV": {"HSE06": 3.95}, "with_their_carriers_in_the_crystal": []}}, "stable_charges_in_HSE06": [1, 0, -1], "charge_transition_levels": [{"transition": "(+1/0)", "above_valence_band_eV": {"HSE06": 2.79, "r2SCAN": 2.27, "r2SCAN_in_the_large_cell": 2.26}, "below_conduction_band_in_HSE06_eV": 0.35}, {"transition": "(0/-1)", "above_valence_band_eV": {"HSE06": 2.91, "r2SCAN": 2.48, "r2SCAN_in_the_large_cell": 2.41}, "below_conduction_band_in_HSE06_eV": 0.23}], "parts_alone": {"Cl_C": {"stable_charges_in_HSE06": [3, 2, 1, 0, -1], "charge_transition_levels": [{"transition": "(+3/+2)", "above_valence_band_eV": {"HSE06": 1.83, "r2SCAN": 1.32, "r2SCAN_in_the_large_cell": 1.33}, "below_conduction_band_in_HSE06_eV": 1.31}, {"transition": "(+2/+1)", "above_valence_band_eV": {"HSE06": 2.19, "r2SCAN": 1.77, "r2SCAN_in_the_large_cell": 1.77}, "below_conduction_band_in_HSE06_eV": 0.95}, {"transition": "(+1/0)", "above_valence_band_eV": {"HSE06": 2.52, "r2SCAN": 2.04, "r2SCAN_in_the_large_cell": 2.02}, "below_conduction_band_in_HSE06_eV": 0.62}, {"transition": "(0/-1)", "above_valence_band_eV": {"HSE06": 2.81, "r2SCAN": 2.4, "r2SCAN_in_the_large_cell": 2.4}, "below_conduction_band_in_HSE06_eV": 0.33}]}, "C_i": {"stable_charges_in_HSE06": [2, 1, 0, -1, -2], "charge_transition_levels": [{"transition": "(+2/+1)", "above_valence_band_eV": {"HSE06": 0.99, "r2SCAN": 0.63, "r2SCAN_in_the_large_cell": 0.63}, "below_conduction_band_in_HSE06_eV": 2.15}, {"transition": "(+1/0)", "above_valence_band_eV": {"HSE06": 1.56, "r2SCAN": 1.15, "r2SCAN_in_the_large_cell": 1.11}, "below_conduction_band_in_HSE06_eV": 1.58}, {"transition": "(0/-1)", "above_valence_band_eV": {"HSE06": 2.54, "r2SCAN": 2.18, "r2SCAN_in_the_large_cell": 2.23}, "below_conduction_band_in_HSE06_eV": 0.6}, {"transition": "(-1/-2)", "above_valence_band_eV": {"HSE06": 2.78, "r2SCAN": 2.41, "r2SCAN_in_the_large_cell": 2.27}, "below_conduction_band_in_HSE06_eV": 0.36}]}}, "states": [{"method": "HSE06, with r²SCAN's change to the finer mesh in its energy", "charge": 5, "stable_for_fermi_levels_eV": null, "net_spin_μB": 0, "structure": "One Cl lies on a 4-fold site of C, with 4 Si at 2.24 to 2.40 Å and 1 C at 2.83 Å. One C lies between the sites, with 3 C at 1.64 to 1.66 Å and 3 Si at 2.22 to 2.23 Å. Those two atoms are 2.83 Å apart.", "energy_eV": {"HSE06": -1072.154}, "of_which_Kumagai_Oba_correction_eV": 4.577}, {"method": "HSE06, with r²SCAN's change to the finer mesh in its energy", "charge": 4, "stable_for_fermi_levels_eV": null, "net_spin_μB": 1, "structure": "One Cl lies 0.37 Å from a 4-fold site of C, with 4 Si at 2.10 to 2.50 Å and 1 C at 2.43 Å. One C lies between the sites, with 2 C at 1.50 to 1.53 Å and 2 Si at 1.81 to 1.92 Å. Those two atoms are 2.43 Å apart. Of the host's other atoms, these have drawn apart: Si–C from 1.88 to 2.51 Å. Its largest moments, in μB, are 0.43 on C and 0.11 on C.", "energy_eV": {"HSE06": -1072.458}, "of_which_Kumagai_Oba_correction_eV": 3.091}, {"method": "HSE06, with r²SCAN's change to the finer mesh in its energy", "charge": 3, "stable_for_fermi_levels_eV": null, "net_spin_μB": 0, "structure": "One Cl lies 0.38 Å from a 4-fold site of C, with 4 Si at 2.14 to 2.41 Å and 1 C at 2.47 Å. One C lies between the sites, with 1 C at 1.37 Å and 3 Si at 1.79 to 2.03 Å. Those two atoms are 2.47 Å apart.", "energy_eV": {"HSE06": -1073.11}, "of_which_Kumagai_Oba_correction_eV": 1.873}, {"method": "HSE06, with r²SCAN's change to the finer mesh in its energy", "charge": 2, "stable_for_fermi_levels_eV": null, "net_spin_μB": 1, "structure": "One Cl lies 0.53 Å from a 4-fold site of C, with 4 Si at 2.11 to 2.48 Å and 1 C at 2.39 Å. One C lies between the sites, with 1 C at 1.45 Å and 2 Si at 1.72 to 1.96 Å. Those two atoms are 2.39 Å apart. Of the host's other atoms, these have drawn apart: Si–C from 1.89 to 2.56 Å. Its largest moments, in μB, are 0.54 on C and 0.10 on C.", "energy_eV": {"HSE06": -1072.663}, "of_which_Kumagai_Oba_correction_eV": 0.918}, {"method": "HSE06, with r²SCAN's change to the finer mesh in its energy", "charge": 1, "stable_for_fermi_levels_eV": [0.0, 2.79], "net_spin_μB": 0, "structure": "One Cl lies between the sites, with 1 C at 1.67 Å and 3 Si at 2.03 to 2.43 Å. Of the host's other atoms, these have drawn together: Si–Si from 3.08 to 2.52 Å, Si–Si from 3.08 to 2.53 Å and Si–C from 3.15 to 2.13 Å. Of the host's other atoms, these have drawn apart: Si–C from 1.89 to 3.45 Å.", "energy_eV": {"HSE06": -1073.37}, "of_which_Kumagai_Oba_correction_eV": 0.29, "nearest_atoms": ["Cl 0.00 0.00 0.00", "C 0.00 -0.65 1.53", "Si 0.00 -0.65 -1.92", "C 0.00 1.30 -1.82", "Si -1.62 0.31 1.78", "Si 1.62 0.31 1.78"], "next_state_found": {"method": "HSE06", "higher_by_eV": {"HSE06": 0.48}, "net_spin_μB": 0, "structure": "One Cl lies between the sites, with 1 C at 1.67 Å and 3 Si at 1.96 to 2.44 Å. Of the host's other atoms, these have drawn apart: Si–C from 1.88 to 3.27 Å."}}, {"method": "HSE06, with r²SCAN's change to the finer mesh in its energy", "charge": 0, "stable_for_fermi_levels_eV": [2.79, 2.91], "net_spin_μB": 1, "structure": "One Cl lies between the sites, with 1 C at 1.68 Å and 3 Si at 2.02 to 2.45 Å. Of the host's other atoms, these have drawn together: Si–Si from 3.08 to 2.51 Å and Si–Si from 3.08 to 2.49 Å. Of the host's other atoms, these have drawn apart: Si–C from 1.88 to 3.38 Å. Its largest moments, in μB, are 0.30 on Si.", "energy_eV": {"HSE06": -1070.581}, "of_which_Kumagai_Oba_correction_eV": 0, "nearest_atoms": ["Cl 0.00 0.00 0.00", "C -1.66 -0.16 -0.24", "Si 1.10 1.45 0.88", "C 2.23 0.11 -0.04", "Si -1.28 -1.86 0.57", "Si -1.28 0.06 -2.09", "C 0.39 -2.60 -0.05"], "next_state_found": {"method": "HSE06, with r²SCAN's change to the finer mesh in its energy", "higher_by_eV": {"HSE06": 0.12}, "net_spin_μB": 1, "structure": "One Cl lies between the sites, with 1 C at 1.68 Å and 3 Si at 2.02 to 2.43 Å. Of the host's other atoms, these have drawn together: Si–Si from 3.08 to 2.43 Å and Si–Si from 3.08 to 2.56 Å. Of the host's other atoms, these have drawn apart: Si–C from 1.89 to 3.44 Å. Its largest moments, in μB, are 0.33 on Si."}}, {"method": "HSE06, with r²SCAN's change to the finer mesh in its energy", "charge": -1, "stable_for_fermi_levels_eV": [2.91, 3.14], "net_spin_μB": 0, "structure": "One Cl lies between the sites, with 1 C at 1.69 Å and 3 Si at 2.06 to 2.45 Å. Of the host's other atoms, these have drawn together: Si–Si from 3.08 to 2.39 Å, Si–Si from 3.08 to 2.50 Å and Si–Si from 3.08 to 2.40 Å. Of the host's other atoms, these have drawn apart: Si–C from 1.88 to 3.44 Å.", "energy_eV": {"HSE06": -1067.672}, "of_which_Kumagai_Oba_correction_eV": -0.01, "nearest_atoms": ["Cl 0.00 0.00 0.00", "C -1.67 -0.17 -0.24", "Si 1.14 1.46 0.90", "C 2.22 0.06 -0.07", "Si -1.28 -1.87 0.56", "Si -1.28 0.05 -2.09"], "next_state_found": {"method": "HSE06, with r²SCAN's change to the finer mesh in its energy", "higher_by_eV": {"HSE06": 0.03}, "net_spin_μB": 0, "structure": "One Cl lies between the sites, with 1 C at 1.68 Å and 2 Si at 2.05 to 2.22 Å. Of the host's other atoms, these have drawn together: Si–Si from 3.08 to 2.39 Å, Si–Si from 3.08 to 2.39 Å and Si–Si from 3.08 to 2.48 Å. Of the host's other atoms, these have drawn apart: Si–C from 1.89 to 3.51 Å."}}], "search": {"charges_tried": [-3, -2, -1, 0, 1, 2, 3, 4, 5], "r2SCAN_relaxations_in_the_small_cell": 596, "r2SCAN_relaxations_in_the_main_cell": 57, "HSE06_relaxations": 24}, "host_crystal": {"lattice": "relaxed in r²SCAN", "primitive_cell_Å": ["3.0775 0.0000 0.0000", "-1.5388 2.6652 0.0000", "0.0000 0.0000 10.0765"], "atoms_Å": ["Si 0.0000 0.0000 10.0762", "Si 0.0000 0.0000 5.0380", "Si 0.0000 1.7768 2.5194", "Si 1.5388 0.8884 7.5577", "C 0.0000 0.0000 1.8885", "C 0.0000 0.0000 6.9268", "C 0.0000 1.7768 4.4143", "C 1.5388 0.8884 9.4526"], "static_permittivity_in_r2SCAN_xx_yy_zz": [9.7, 9.7, 10.4], "supercells": {"small": {"atoms": 96, "nearest_image_Å": 10.7}, "main": {"atoms": 160, "nearest_image_Å": 12.3, "matrix": [[0, 4, 0], [2, -1, -1], [-5, -2, 0]], "k_point": [0.188, 0.145, 0.25]}, "large": {"atoms": 320, "nearest_image_Å": 15.9}}}, "notes_on_the_results": {"notes_with_values_in_HSE06_unless_they_name_another_method": ["Cl_C–C_i(+1) is simply an interstitial Cl, since the C has taken the site back, so its binding is the gain from that exchange.", "Cl_C–C_i(0) is simply an interstitial Cl, since the C has taken the site back, so its binding is the gain from that exchange.", "Cl_C–C_i(-1) is simply an interstitial Cl, since the C has taken the site back, so its binding is the gain from that exchange.", "Cl_C(+1) has another spin within 0.1 eV, so its spin is undecided.", "C_i(0) has another spin within 0.1 eV, so its spin is undecided."]}, "run_times": ["search of many r²SCAN relaxations, four at a time, in the small cell, 15 runs (96 to 97 atoms): 815 to 1,683 s each on 16 vCPUs (AMD EPYC, Intel Xeon).", "r²SCAN relaxation, in the main cell, 58 runs: 28 to 186 s each on 8 vCPUs (AMD EPYC, Intel Xeon).", "HSE06 band edges, in the primitive cell (8 atoms): 8 s on 32 vCPUs (AMD EPYC).", "r²SCAN band edges, in the primitive cell, 2 runs (8 atoms): 6 to 10 s each on 32 vCPUs (AMD EPYC).", "HSE06 relaxation, in the main cell, 25 runs: 5 to 12 s each on one H100.", "r²SCAN single point, in the main cell on 2×2×2 k-points, 38 runs: 31 to 91 s each on 16 vCPUs (AMD EPYC, Intel Xeon).", "r²SCAN single point, in the main cell, 15 runs: 21 to 49 s each on 8 vCPUs (AMD EPYC).", "r²SCAN relaxation, in the large cell: 31 s on 32 vCPUs (AMD EPYC).", "r²SCAN relaxation, in the large cell, 4 runs: 5 to 6 s each on one H100."]}